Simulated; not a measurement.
{"series": "Co adatoms on Ag(111), under strain", "what_changes": "the biaxial strain", "about": "These values are gathered from the members' own records, and the series may have further members that aren't given here. A pair of members is compared in the methods that have both. The methods disagree on it if two put it in opposite orders, each by more than any stated margin, and it's otherwise too close to tell if one is within that margin. Signs are counted likewise. A percentage is null where the mean size is within the margin. Agreement between methods doesn't show that they're right.", "quantities": [{"quantity": "barrier for hopping, in the easiest direction, in eV", "methods_and_checks": [{"for": ["3% of biaxial compression", "1.5% of biaxial compression", "1.5% of biaxial tension", "3% of biaxial tension"], "about": "Plane-wave PAW in the DFT code. Sites and paths were searched on a learned potential that was corrected to each member's first method, and were converged in every semilocal one, while any hybrid's values are single points. A barrier for hopping is the highest saddle on the lowest route that was found from the adatom's lowest site to a copy of it, less that site's energy. On flat faces, mostly of metals, r²SCAN+rVV10's barriers have a median error of 26% against 87 measurements, which misses our mark of 20%. No strained, capped, alloyed or partly covered metal was among them."}, {"for": ["no strain"], "about": "Plane-wave PAW in the DFT code. Sites and paths were searched on a learned potential that was corrected to each member's first method, and were converged in every semilocal one, while any hybrid's values are single points. A barrier for hopping is the highest saddle on the lowest route that was found from the adatom's lowest site to a copy of it, less that site's energy. On flat faces, mostly of metals, r²SCAN+rVV10's barriers have a median error of 26% against 87 measurements, which misses our mark of 20%."}], "members": [{"member": "3% of biaxial compression", "r²SCAN+rVV10": 0.039, "PBEsol": 0.054, "RPBE": 0.034}, {"member": "1.5% of biaxial compression", "r²SCAN+rVV10": 0.052, "PBEsol": 0.067, "RPBE": 0.044}, {"member": "no strain", "r²SCAN+rVV10": 0.056, "PBEsol": 0.071, "RPBE": 0.047}, {"member": "1.5% of biaxial tension", "r²SCAN+rVV10": 0.055, "PBEsol": 0.071, "RPBE": 0.045}, {"member": "3% of biaxial tension", "r²SCAN+rVV10": 0.048, "PBEsol": 0.06, "RPBE": 0.037}], "agreement": {"margin": 0.02, "all methods": {"on_each_member's_sign": {"agree": 5, "disagree": 0}, "on_each_pair's_order": {"agree": 0, "disagree": 0, "too_close_to_tell": 10}}, "PBEsol against r²SCAN+rVV10": {"on_each_member's_sign": {"agree": 5, "disagree": 0}, "on_each_pair's_order": {"agree": 0, "disagree": 0, "too_close_to_tell": 10}, "mean_difference": 0.0146, "mean_absolute_difference_as_percent_of_the_mean_size": 29.2, "mean_absolute_difference_in_changes_between_members_as_percent_of_their_mean_size": null}, "RPBE against r²SCAN+rVV10": {"on_each_member's_sign": {"agree": 5, "disagree": 0}, "on_each_pair's_order": {"agree": 0, "disagree": 0, "too_close_to_tell": 10}, "mean_difference": -0.0086, "mean_absolute_difference_as_percent_of_the_mean_size": 17.2, "mean_absolute_difference_in_changes_between_members_as_percent_of_their_mean_size": null}}}, {"quantity": "adsorption energy, in eV", "methods_and_checks": ["Plane-wave PAW in the DFT code. Sites and paths were searched on a learned potential that was corrected to each member's first method, and were converged in every semilocal one, while any hybrid's values are single points. An adsorption energy is from the clean slab and the free atom, and is negative where the atom binds. Against 26 measured adsorption energies of metal atoms, nearly all on metals, r²SCAN+rVV10's median error is 26% (0.53 eV; always guessing the measured median gives 15%), and it binds too strongly in 21. That misses our mark of 10%."], "members": [{"member": "3% of biaxial compression", "r²SCAN+rVV10": -2.464, "PBEsol": -2.654, "RPBE": -1.76}, {"member": "1.5% of biaxial compression", "r²SCAN+rVV10": -2.533, "PBEsol": -2.75, "RPBE": -1.813}, {"member": "no strain", "r²SCAN+rVV10": -2.605, "PBEsol": -2.785, "RPBE": -1.874}, {"member": "1.5% of biaxial tension", "r²SCAN+rVV10": -2.628, "PBEsol": -2.776, "RPBE": -1.894}, {"member": "3% of biaxial tension", "r²SCAN+rVV10": -2.627, "PBEsol": -2.764, "RPBE": -1.909}], "agreement": {"margin": 0.02, "all methods": {"on_each_member's_sign": {"agree": 5, "disagree": 0}, "on_each_pair's_order": {"agree": 6, "disagree": 1, "too_close_to_tell": 3}}, "PBEsol against r²SCAN+rVV10": {"on_each_member's_sign": {"agree": 5, "disagree": 0}, "on_each_pair's_order": {"agree": 6, "disagree": 1, "too_close_to_tell": 3}, "mean_difference": -0.174, "mean_absolute_difference_as_percent_of_the_mean_size": 6.8, "mean_absolute_difference_in_changes_between_members_as_percent_of_their_mean_size": 47.9}, "RPBE against r²SCAN+rVV10": {"on_each_member's_sign": {"agree": 5, "disagree": 0}, "on_each_pair's_order": {"agree": 8, "disagree": 0, "too_close_to_tell": 2}, "mean_difference": 0.721, "mean_absolute_difference_as_percent_of_the_mean_size": 28.1, "mean_absolute_difference_in_changes_between_members_as_percent_of_their_mean_size": 17.3}}}]}